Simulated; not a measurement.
{"formula": "Ba2Ge", "space_group": "Pnma", "property": "point defect", "of": {"defect": "K on Ba's site", "site": ["Ba", "4c", 0.0173, 0.25, 0.1716]}, "method": {"name": "r²SCAN supercell at one k-point, searched from several starting structures in PBEsol, corrected for its size, and set against HSE06's band edges", "program": "VASP 6.6.1, with our DFT code for the band edges and the permittivity, and pydefect 0.10.1 for the correction", "known_error": "Twenty-four acceptors' levels were 0.26 eV from measured ones on average, and mostly too deep; formation energies were 0.5 eV off for Schottky and Frenkel pairs, nearly all in halides, and a like calculation of neutral oxygen vacancies was 0.8 eV off."}, "notes": ["Only the nearest neighbours are listed, so longer bonds may be left out."], "caution": "Some of these results are doubtful; see the notes after them.", "structure": {"cell": {"a": 8.485, "b": 5.443, "c": 10.143}, "sites": [["Ba", "4c", 0.0173, 0.25, 0.1716], ["Ba", "4c", 0.1466, 0.25, 0.5846], ["Ge", "4c", 0.2491, 0.25, 0.9017]], "relaxed_in": "r²SCAN", "starting_structure": "a measured one from the Crystallography Open Database"}, "values": {"host_band_gap_eV": 0.31, "stable_charges": [0, -1], "transition_levels": [{"charges": "0/-1", "above_valence_band_eV": 0.01, "below_conduction_band_eV": 0.31, "kind": "shallow acceptor"}], "formation_energy_with_fermi_level_at_valence_band_top_eV": {"0": 0.56, "-1": 0.56}, "formation_energy_with_fermi_level_in_mid_gap_eV": 0.41, "growth_for_these_energies": {"favours_the_defect": "most", "chemical_potentials_from_elements_at_0_K_eV": {"K": 0.0, "Ba": -0.48}, "in_equilibrium_with": ["elemental K", "solid BaGe from the Materials Project"]}}, "ground_state": {"method": "r²SCAN", "program": "our DFT code", "energy_above_hull_meV_per_atom": 0, "magnetic_order": "none"}, "notes_on_the_results": {"notes": ["Charges from +1 to −1 were calculated, in a supercell of 48 atoms whose images lie 13.2 Å apart. There, at one mean-value k-point, away from Γ, VASP relaxed nine defect structures with PBEsol, and then, with r²SCAN, the best at each charge that the defect held. A relaxation stops, often at its first step in the second functional, once it is predicted to gain under 4 meV more in the first or 8 meV in the second, and that gain is counted. One that runs out of steps may have up to 50 meV left. The size correction (after Kumagai and Oba) uses a static permittivity of 25 to 38 by axis, from our DFT code's perturbation theory with r²SCAN. That functional gives this crystal a direct gap of only 0.19 eV, so the permittivity is a rough one, from a coarse k-mesh that avoids the points of high symmetry. Of two sites it is on the one that is lowest at a charge of −1, by 0.13 eV in PBEsol. Its other charges were started only there, and on another site its levels may differ.", "Aligned by the mean electrostatic potential, HSE06's valence-band top lies 0.15 eV below r²SCAN's, and its conduction-band bottom 0.01 eV above r²SCAN's, whose gap is 0.15 eV with the supercell's settings. Unless it is said below, a deep level stays put while those edges move, so its depth changes by that edge's shift.", "The level (0/−1) is shallow: no deeper state of its hole was found by a search that began in PBEsol, and a hydrogen-like model with a calculated band mass of 0.43 free-electron masses binds it by under 0.01 eV.", "At a charge of −1, it has 5 Ge at 3.51 to 4.19 Å and 5 Ba at 3.84 to 4.03 Å, where Ba had 5 Ge at 3.37 to 4.10 Å and 5 Ba at 3.93 to 4.08 Å.", "The remaining notes are on the crystal's structure and ground state.", "In r²SCAN, a gap as narrow as this crystal's is often half the real one, or less."]}, "run_times": {"this_property": ["Our DFT code, r²SCAN single point, 2 runs (12 atoms): 12 s (24 k-points) and 19 s (90 k-points) on 4 vCPUs (AMD EPYC).", "Our DFT code, HSE06 single point with band energies, 2 runs (12 atoms, 32 k-points): 1.9 min (bands at 2 k-points) and 2.0 min (bands at 4 k-points) on 32 vCPUs (AMD EPYC).", "Our DFT code, r²SCAN single point with band energies (12 atoms, 54 k-points, bands at 4 k-points): 17 s on 4 vCPUs (AMD EPYC).", "Our DFT code, r²SCAN DFPT permittivity and Born charges with their ground state (12 atoms, 24 k-points): 3.1 min on 16 vCPUs (AMD EPYC).", "Our DFT code, r²SCAN DFPT Γ-point phonons with their ground state (12 atoms, 24 k-points): 9.8 min on 16 vCPUs (AMD EPYC).", "pydefect, finite-size charge corrections, 8 runs: 2 to 3 s each on 4 vCPUs (AMD EPYC), summing to 20 s.", "Its runs, timed or not, include those on the perfect crystal, and any on an element, but not those behind its hull of competing phases."]}}